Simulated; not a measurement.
{"formula": "C4H5ON2I", "space_group": "P-1", "property": "Seebeck coefficient against doping and temperature", "of": {"carriers": "holes"}, "method": {"name": "Boltzmann equation at a constant relaxation time, on HSE06's bands with spin–orbit coupling, as our own script fitted them to its levels and r²SCAN's", "program": "The DFT code and BoltzTraP2 26.3.1", "known_error": "In our only tests with gaps over 1 eV in r²SCAN, on three oxides and TiCoSb, whose gaps reach 2.2 eV, it fell short of all 14 measured coefficients, typically by a third."}, "notes": ["BoltzTraP2 interpolated the bands from 367 k-points that symmetry leaves distinct, and misses further points near the edges by about 1 meV.", "Each mass is that of one parabolic band with as many holes and the same conductivity or Seebeck coefficient.", "The values without an axis are for grains of all orientations side by side. In so low a symmetry the axes are the conductivity's principal ones, which are found anew at each doping and temperature.", "While one sign of carrier conducts, the coefficient depends on how the relaxation time changes with energy, and not on its length. The second set of values has scattering in proportion to the density of states, which in doped crystals missed measurements by more, nearly always falling short, and sometimes had the wrong sign.", "The highest power factor is sought among the dopings of 10¹⁷ to 10²¹ per cm³ that give the coefficient the carriers' own sign, and leave the Fermi level within 0.5 eV of the gap.", "Doping only moves the Fermi level in the static crystal's bands, which is crude at 10²¹ per cm³. Phonon drag and polarons are left out, and whether the crystal can be so doped or so heated isn't calculated.", "The remaining notes are on the crystal's structure and ground state.", "In a crystal of molecules, the gap in r²SCAN+rVV10 was typically 35 to 45% narrower than by G₀W₀ in our tests."], "structure": {"cell": {"a": 6.316, "b": 7.301, "c": 7.379, "alpha": 96.99, "beta": 98.24, "gamma": 113.7}, "sites": [["C", "2i", 0.0457, 0.1007, 0.2597], ["C", "2i", 0.1229, 0.0949, 0.78], ["C", "2i", 0.2517, 0.0942, 0.3602], ["C", "2i", 0.374, 0.1892, 0.8758], ["H", "2i", 0.3935, 0.1503, 1.0137], ["H", "2i", 0.4019, 0.7766, 0.5079], ["H", "2i", 0.4476, 0.3544, 0.8909], ["H", "2i", 0.4781, 0.1347, 0.7964], ["H", "2i", 0.5029, 0.3806, 0.3823], ["O", "2i", 0.0305, 0.2152, 0.7112], ["N", "2i", 0.2106, 0.9048, 0.3764], ["N", "2i", 0.461, 0.2554, 0.4398], ["I", "2i", 0.0069, 0.3573, 0.2084]], "relaxed_in": "r²SCAN+rVV10", "starting_structure": "a measured one from the Crystallography Open Database"}, "values": {"net_doping_per_cm3": [1e+18, 1e+19, 1e+20, 1e+21], "seebeck_coefficient_microvolt_per_K": {"300 K": [645, 447, 253, 84], "600 K": [719, 521, 323, 131], "900 K": [755, 556, 358, 162]}, "seebeck_coefficient_with_scattering_by_density_of_states_microvolt_per_K": {"300 K": [600, 403, 212, 53], "600 K": [677, 479, 282, 94], "900 K": [717, 519, 321, 127]}, "seebeck_coefficient_by_axis_microvolt_per_K": {"best conducting": {"300 K": [641, 443, 249, 84], "600 K": [715, 517, 320, 128], "900 K": [748, 550, 352, 154]}, "second": {"300 K": [646, 448, 254, 84], "600 K": [722, 524, 326, 137], "900 K": [761, 563, 365, 170]}, "third": {"300 K": [658, 460, 264, 83], "600 K": [723, 525, 326, 131], "900 K": [759, 560, 362, 167]}}, "conductivity_over_relaxation_time_1e18_per_ohm_m_s": {"300 K": [0.0096, 0.096, 0.95, 9.1], "600 K": [0.0086, 0.086, 0.86, 7.8], "900 K": [0.0073, 0.073, 0.72, 6.5]}, "conductivity_over_relaxation_time_by_axis_1e18_per_ohm_m_s": {"best conducting": {"300 K": [0.015, 0.15, 1.5, 13], "600 K": [0.013, 0.13, 1.3, 11], "900 K": [0.011, 0.11, 1.1, 9.3]}, "second": {"300 K": [0.0094, 0.094, 0.94, 9.1], "600 K": [0.0086, 0.086, 0.86, 7.9], "900 K": [0.0075, 0.074, 0.74, 6.7]}, "third": {"300 K": [0.0046, 0.046, 0.47, 4.8], "600 K": [0.0044, 0.044, 0.44, 4.0], "900 K": [0.0038, 0.038, 0.38, 3.4]}}, "fermi_level_below_the_valence_band_top_eV": {"300 K": [-0.13, -0.07, -0.01, 0.1], "600 K": [-0.32, -0.2, -0.07, 0.08], "900 K": [-0.52, -0.34, -0.16, 0.04]}, "conductivity_mass_in_electron_masses": {"300 K": [2.9, 2.9, 3.0, 3.1], "600 K": [3.3, 3.3, 3.3, 3.6], "900 K": [3.9, 3.9, 3.9, 4.3]}, "seebeck_mass_in_electron_masses": {"300 K": [3.2, 3.2, 3.2, 2.9], "600 K": [2.9, 2.9, 2.8, 2.5], "900 K": [2.5, 2.5, 2.5, 2.3]}, "highest_power_factor_over_relaxation_time_1e10_W_per_m_K2_s": {"300 K": 8.0, "600 K": 15, "900 K": 17}, "doping_at_that_power_factor_per_cm3": {"300 K": 4e+20, "600 K": 6e+20, "900 K": 7e+20}, "seebeck_coefficient_at_that_power_factor_microvolt_per_K": {"300 K": 146, "600 K": 175, "900 K": 188}, "gap_of_these_bands_eV": 4.57}, "ground_state": {"method": "r²SCAN+rVV10", "program": "dft", "energy_above_hull_meV_per_atom": 380, "magnetic_order": "none"}, "notes_on_the_results": {"notes": ["The bands are r²SCAN's, corrected by a fit to HSE06's own levels at 52 k-points. Near the edges the fit misses a point that is left out of it by about 10 meV, on average.", "The bands have a gap of 4.57 eV, against a gap of 3.67 eV in r²SCAN with spin–orbit coupling.", "Within 0.3 eV of their top, the valence bands have maxima at Γ (one valley), at the zone-boundary point k = (0, 0.5, 0) (one valley, 0.23 eV lower) and at the zone-boundary point k = (0, 0, 0.5) (one valley, 0.29 eV lower). Here k is in the reciprocal axes of the conventional cell. Valleys with a barrier of under 15 meV between them count as one.", "The remaining notes are on the crystal's structure and ground state.", "Its volume ends 6% smaller than in the measured structure from which it began. The calculation leaves out thermal and zero-point expansion."]}, "run_times": {"this_property": ["r²SCAN single point (26 atoms, 36 k-points): 13 s on 4 vCPUs (Intel Xeon).", "r²SCAN single point (26 atoms, 140 k-points): 22 s on 16 vCPUs (Intel Xeon).", "r²SCAN single point with band energies, 3 runs (26 atoms, 36 k-points): from 6 s (bands at 73 k-points) to 9 s (bands at 45 k-points) on 16 vCPUs (AMD EPYC), summing to 24 s.", "r²SCAN+SOC single point with band energies, 7 runs (26 atoms, 36 k-points): from 36 s (bands at 10 k-points) to 6.5 min (bands at 100 k-points) on 16 vCPUs, summing to 20 min.", "Gaussian-process model of a hybrid's correction to the bands, 4 runs: 2 to 3 s each on 4 vCPUs (AMD EPYC), summing to 9 s.", "HSE06+SOC single point with band energies, 3 runs (26 atoms, 18 k-points, light settings): from 15 min (bands at 12 k-points) to 26 min (bands at 18 k-points) on 16 vCPUs, summing to 63 min.", "BoltzTraP2, band interpolation and Boltzmann transport (26 atoms, 8 bands, 367 irreducible k-points): 8 s on 4 vCPUs (AMD EPYC).", "BoltzTraP2, band interpolation and search for valleys (26 atoms, 8 bands, 367 irreducible k-points): 5 s on 4 vCPUs (AMD EPYC).", "Together these used 23 vCPU-hours."]}}